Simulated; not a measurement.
{"material": "amorphous SrTiO₃ on AlGaAs₂", "family": "amorphous insulators on silicon, germanium and other cubic channels", "design": {"channel": "AlGaAs2", "host": "Sr", "guest": "Ti", "share": 0.5, "nitrogen": 0}, "what": "one periodic stack of amorphous SrTiO₃ and AlGaAs₂(001), with two interfaces", "formula": "Al24Ga24Sr26Ti26As40O90", "method": "A stack is periodic, with two abrupt interfaces on AlGaAs₂(001), and has no native oxide, interlayer, hydrogen or fixed charge. Both of the channel's faces end in Al and Ga. The insulator has just enough extra anions to take the electrons of the faces' cut bonds. The channel is an unstrained, ordered cell of eight atoms, and not a random alloy. The insulator was melted and quenched between the faces by the learned potential PET-MAD, with every mass set to 25 u, under restraints that keep the channel whole, its back bonds free of anions, the anions apart and the film unpolarised. Then r²SCAN relaxed it for up to about eight steps at one k-point, with the channel's inner planes held, and lined up the two sides by the potentials at their atoms. The insulator's edges are medians over 6 cells of the glass alone, which PET-MAD quenched and r²SCAN relaxed. They are from PBE0 with 1/ε∞ of exact exchange, in one snapshot of PET-MAD's zero-point and 300 K vibrations. The channel's edges are HSE06's at r²SCAN's lattice, with the valence edge raised as spin–orbit coupling raises r²SCAN's. The code is our DFT code, but for the channel's lattice and spin–orbit shift and the glass's ε∞, which are VASP's.", "check_against_measurements": {"summary": "This method failed its check, against internal photoemission from one group on 12 channels and photoemission from seven groups on silicon. Between channels, a change in the insulator's conduction edge over the channel's valence edge was 0.68 eV off (root mean square), where 0.5 was allowed and predicting no change gives 0.70. A change of insulator was 0.69 eV off for electrons, against 0.64, and 0.87 for holes, against 0.92. Without silica, both were about twice as far off as predicting no change. Against internal photoemission, the conduction edges of insulators other than silica lay 0.5 eV too low on silicon, on average, and 0.5 eV too high on germanium. Barriers for holes were 0.7 eV too high on average, and Al₂O₃'s and HfO₂'s on silicon 0.9 to 2.3 eV too high. Nine of the alloy channels weren't compared, SiGe among them. The channel's gap, which the barrier for electrons subtracts, is unchecked, as are the density, the permittivity and the bonds.", "properties": {}}, "caveats": ["The potential feels no long-range field, and it sets where the ions near the interface end up, and so the interface's dipole. Melting eight pairs again in r²SCAN moved their mean barriers by up to 0.7 eV, and the standard errors leave that out.", "A stack has a gap if r²SCAN gives it over 0.3 eV at its one k-point. The others are averaged in, and the mean is unsound if they are the majority.", "By our own rule, a cell is partly crystallised if its cations' strongest Bragg peak is over half a perfect crystal's. Glassy ones have 0.15 to 0.4 of it, and some lie between.", "The hybrid's gaps of these glasses can miss those of real films by about 2 eV either way. Silica's is 9.9 eV against a measured 8.9 (Afanas'ev and Stesmans, 2000)."], "this_stack": {"electron_barrier_ev": 0.962, "hole_barrier_ev": 3.05, "r2scan_gap_at_one_k_point_ev": 1.73}, "mean_of_all_stacks": {"electron_barrier_ev": 1.017, "hole_barrier_ev": 2.995, "percent_with_a_gap": 100.0}, "partly_crystallised": false, "strongest_bragg_peak_of_the_cations": 0.193, "mean_atom_of_the_channel_faces": {"bonds_to_insulator_anions": 2.0, "bonds_to_insulator_cations": 0.062, "bonds_along_the_face": 0.0, "share_with_under_four_bonds": 0.0}, "largest_force_left_ev_angstrom": 0.12, "quench_ps": 14.7, "structure_from_learned_potential": {"lattice_angstrom": [[11.347, 0.0, 0.0], [0.0, 11.347, 0.0], [0.0, 0.0, 32.994]], "sites_fractional": [["Al", 0.0111, 0.0122, 0.4292], ["Ga", 0.2149, 0.221, 0.4254], ["Al", 0.9718, 0.4596, 0.4315], ["Ga", 0.281, 0.7648, 0.4321], ["Al", 0.473, 0.9872, 0.4386], ["Ga", 0.7561, 0.2624, 0.4245], ["Al", 0.5132, 0.5237, 0.4297], ["Ga", 0.7185, 0.7251, 0.4172], ["As", 0.1162, 0.3709, 0.3852], ["As", 0.3726, 0.1194, 0.3898], ["As", 0.1255, 0.8666, 0.3905], ["As", 0.3755, 0.6259, 0.3853], ["As", 0.6115, 0.3732, 0.387], ["As", 0.8724, 0.1203, 0.3857], ["As", 0.611, 0.8852, 0.3876], ["As", 0.8791, 0.6148, 0.3868], ["Al", 0.9953, 0.2456, 0.3424], ["Ga", 0.247, 0.9944, 0.3455], ["Al", 0.0005, 0.7465, 0.3452], ["Ga", 0.2474, 0.4991, 0.3442], ["Al", 0.494, 0.2449, 0.3445], ["Ga", 0.7457, 0.9971, 0.3439], ["Al", 0.4982, 0.7522, 0.3432], ["Ga", 0.7468, 0.4948, 0.3442], ["As", 0.1246, 0.125, 0.3009], ["As", 0.3754, 0.375, 0.3009], ["As", 0.1246, 0.625, 0.3009], ["As", 0.3754, 0.875, 0.3009], ["As", 0.6246, 0.125, 0.3009], ["As", 0.8754, 0.375, 0.3009], ["As", 0.6246, 0.625, 0.3009], ["As", 0.8754, 0.875, 0.3009], ["Al", 0.0, 0.0, 0.2579], ["Ga", 0.25, 0.25, 0.2579], ["Al", 0.0, 0.5, 0.2579], ["Ga", 0.25, 0.75, 0.2579], ["Al", 0.5, 0.0, 0.2579], ["Ga", 0.75, 0.25, 0.2579], ["Al", 0.5, 0.5, 0.2579], ["Ga", 0.75, 0.75, 0.2579], ["As", 0.1246, 0.375, 0.2149], ["As", 0.3754, 0.125, 0.2149], ["As", 0.1246, 0.875, 0.2149], ["As", 0.3754, 0.625, 0.2149], ["As", 0.6246, 0.375, 0.2149], ["As", 0.8754, 0.125, 0.2149], ["As", 0.6246, 0.875, 0.2149], ["As", 0.8754, 0.625, 0.2149], ["Al", 0.0, 0.25, 0.172], ["Ga", 0.25, 0.0, 0.172], ["Al", 0.0, 0.75, 0.172], ["Ga", 0.25, 0.5, 0.172], ["Al", 0.5, 0.25, 0.172], ["Ga", 0.75, 0.0, 0.172], ["Al", 0.5, 0.75, 0.172], ["Ga", 0.75, 0.5, 0.172], ["As", 0.1246, 0.125, 0.129], ["As", 0.3754, 0.375, 0.129], ["As", 0.1246, 0.625, 0.129], ["As", 0.3754, 0.875, 0.129], ["As", 0.6246, 0.125, 0.129], ["As", 0.8754, 0.375, 0.129], ["As", 0.6246, 0.625, 0.129], ["As", 0.8754, 0.875, 0.129], ["Al", 0.9995, 0.9991, 0.0846], ["Ga", 0.251, 0.2518, 0.0872], ["Al", 0.9951, 0.5063, 0.087], ["Ga", 0.2523, 0.7505, 0.0835], ["Al", 0.5041, 0.0008, 0.0856], ["Ga", 0.7453, 0.2557, 0.0861], ["Al", 0.5013, 0.5038, 0.0829], ["Ga", 0.7523, 0.7505, 0.083], ["As", 0.1214, 0.3786, 0.0481], ["As", 0.3934, 0.146, 0.0454], ["As", 0.1283, 0.8829, 0.0386], ["As", 0.3817, 0.6319, 0.0377], ["As", 0.6339, 0.384, 0.0393], ["As", 0.8716, 0.1309, 0.0446], ["As", 0.6275, 0.883, 0.0392], ["As", 0.8899, 0.6312, 0.0386], ["Al", 0.9787, 0.2781, 0.0059], ["Ga", 0.2784, 0.0142, 0.0061], ["Al", 0.0507, 0.7221, 0.9908], ["Ga", 0.2317, 0.5081, 0.0037], ["Al", 0.5329, 0.2423, 0.9951], ["Ga", 0.7373, 0.0386, 0.9959], ["Al", 0.4695, 0.7979, 0.9943], ["Ga", 0.7819, 0.4831, 0.9941], ["Ti", 0.6713, 0.0897, 0.5131], ["Sr", 0.0794, 0.7458, 0.8829], ["O", 0.0797, 0.3758, 0.914], ["O", 0.5823, 0.3448, 0.8668], ["Sr", 0.0619, 0.6443, 0.5486], ["O", 0.2858, 0.2562, 0.8972], ["Sr", 0.226, 0.1922, 0.8297], ["O", 0.0474, 0.4711, 0.4783], ["O", 0.882, 0.336, 0.7837], ["Ti", 0.8547, 0.093, 0.5944], ["O", 0.8919, 0.372, 0.9773], ["Sr", 0.3338, 0.3614, 0.6335], ["O", 0.1498, 0.7929, 0.5929], ["O", 0.7504, 0.4007, 0.7166], ["O", 0.1931, 0.0029, 0.6327], ["O", 0.4543, 0.5657, 0.6236], ["Sr", 0.0883, 0.0559, 0.5202], ["O", 0.1713, 0.662, 0.6701], ["O", 0.2033, 0.9488, 0.797], ["Sr", 0.345, 0.754, 0.6433], ["O", 0.9628, 0.5842, 0.8526], ["Sr", 0.0999, 0.3871, 0.7504], ["O", 0.1487, 0.617, 0.9757], ["O", 0.5665, 0.291, 0.6342], ["O", 0.2905, 0.0236, 0.5397], ["Sr", 0.8725, 0.2957, 0.5161], ["Sr", 0.0387, 0.0029, 0.9466], ["Sr", 0.8358, 0.9525, 0.7119], ["O", 0.3841, 0.0554, 0.8384], ["Ti", 0.0174, 0.2594, 0.6579], ["O", 0.519, 0.2841, 0.7803], ["O", 0.374, 0.9082, 0.9794], ["Ti", 0.4095, 0.2587, 0.7376], ["Ti", 0.0702, 0.9047, 0.6178], ["O", 0.5123, 0.6644, 0.7211], ["Sr", 0.799, 0.9916, 0.8814], ["O", 0.6858, 0.9243, 0.5191], ["Ti", 0.6199, 0.234, 0.9115], ["O", 0.3719, 0.1782, 0.598], ["O", 0.6071, 0.1739, 0.5553], ["O", 0.2425, 0.9008, 0.8805], ["Sr", 0.5392, 0.7117, 0.7976], ["O", 0.0154, 0.9299, 0.7475], ["O", 0.1822, 0.566, 0.7762], ["O", 0.8219, 0.9787, 0.9538], ["O", 0.8499, 0.38, 0.4477], ["O", 0.4887, 0.9188, 0.7739], ["Ti", 0.3383, 0.5704, 0.5061], ["O", 0.4302, 0.9287, 0.6022], ["O", 0.9754, 0.8997, 0.8414], ["Ti", 0.3127, 0.0336, 0.5933], ["Ti", 0.8159, 0.2714, 0.7366], ["Sr", 0.4168, 0.2246, 0.5222], ["O", 0.955, 0.9523, 0.4742], ["Ti", 0.0435, 0.9742, 0.8], ["Ti", 0.5616, 0.7503, 0.8946], ["O", 0.4277, 0.1097, 0.7115], ["O", 0.1704, 0.2586, 0.6672], ["Ti", 0.4477, 0.9487, 0.7238], ["Sr", 0.8272, 0.5634, 0.7624], ["O", 0.3871, 0.8696, 0.4549], ["Sr", 0.7543, 0.5998, 0.5046], ["O", 0.9789, 0.8323, 0.6587], ["Ti", 0.6304, 0.7556, 0.7053], ["O", 0.4128, 0.3702, 0.7014], ["O", 0.5972, 0.0967, 0.8874], ["O", 0.7171, 0.7762, 0.8877], ["O", 0.0973, 0.3649, 0.8233], ["Sr", 0.1846, 0.0714, 0.7099], ["O", 0.9004, 0.3653, 0.8689], ["O", 0.3181, 0.7356, 0.8105], ["O", 0.5208, 0.0562, 0.4839], ["O", 0.9925, 0.7896, 0.9484], ["O", 0.2489, 0.679, 0.4808], ["O", 0.7887, 0.1489, 0.8284], ["Ti", 0.9145, 0.235, 0.8297], ["O", 0.2572, 0.2914, 0.4755], ["O", 0.6168, 0.1279, 0.9743], ["O", 0.9644, 0.1208, 0.6367], ["O", 0.9718, 0.9663, 0.5796], ["O", 0.5412, 0.7583, 0.9499], ["O", 0.7002, 0.4737, 0.6079], ["O", 0.3109, 0.885, 0.7072], ["Sr", 0.4013, 0.0327, 0.9163], ["O", 0.542, 0.4115, 0.5549], ["Sr", 0.4018, 0.4541, 0.9073], ["O", 0.0378, 0.2105, 0.9623], ["O", 0.0749, 0.2659, 0.5336], ["Ti", 0.5401, 0.5648, 0.5779], ["O", 0.8031, 0.2655, 0.5909], ["O", 0.6546, 0.5149, 0.8038], ["O", 0.7401, 0.1335, 0.734], ["O", 0.1087, 0.1169, 0.4478], ["O", 0.2022, 0.5583, 0.8674], ["O", 0.7493, 0.0066, 0.6191], ["O", 0.5042, 0.2988, 0.9462], ["Sr", 0.1737, 0.7581, 0.7453], ["Ti", 0.0553, 0.4586, 0.8637], ["Ti", 0.2747, 0.5828, 0.8183], ["O", 0.963, 0.2513, 0.7101], ["O", 0.6258, 0.6158, 0.4448], ["Ti", 0.3293, 0.9056, 0.8362], ["O", 0.7012, 0.6875, 0.6637], ["O", 0.5361, 0.6066, 0.8752], ["O", 0.4041, 0.4812, 0.8172], ["O", 0.2385, 0.1088, 0.9603], ["Ti", 0.0169, 0.6668, 0.6664], ["O", 0.791, 0.7759, 0.4642], ["O", 0.482, 0.85, 0.8603], ["Sr", 0.7725, 0.7646, 0.9616], ["O", 0.0282, 0.1359, 0.8031], ["O", 0.888, 0.7607, 0.5361], ["O", 0.8336, 0.0908, 0.5362], ["O", 0.9813, 0.3945, 0.6315], ["Ti", 0.5475, 0.4084, 0.8169], ["O", 0.7406, 0.5586, 0.9487], ["O", 0.9788, 0.6132, 0.7145], ["Sr", 0.5557, 0.0773, 0.6401], ["Sr", 0.5911, 0.4854, 0.6789], ["Sr", 0.5816, 0.0916, 0.811], ["Ti", 0.6428, 0.3172, 0.5898], ["Ti", 0.9338, 0.2812, 0.9192], ["O", 0.4236, 0.6463, 0.5438], ["O", 0.6452, 0.6737, 0.5627], ["O", 0.4311, 0.4859, 0.4729], ["Ti", 0.838, 0.8735, 0.5026], ["O", 0.2357, 0.4763, 0.5374], ["O", 0.7317, 0.7687, 0.7474], ["O", 0.7163, 0.1942, 0.4743], ["O", 0.57, 0.9067, 0.6887], ["O", 0.7712, 0.2537, 0.9218], ["Ti", 0.15, 0.3725, 0.5051], ["O", 0.2623, 0.2404, 0.7562], ["O", 0.9336, 0.6179, 0.6173], ["O", 0.2778, 0.3912, 0.9662], ["Sr", 0.4649, 0.8632, 0.5277], ["Ti", 0.201, 0.27, 0.9415], ["Sr", 0.7818, 0.7867, 0.6043], ["O", 0.8919, 0.4862, 0.5504], ["Ti", 0.866, 0.4736, 0.6032], ["Sr", 0.7561, 0.5357, 0.8787], ["O", 0.9692, 0.1537, 0.8874]]}, "structure_after_r2scan": {"lattice_angstrom": [[11.347, 0.0, 0.0], [0.0, 11.347, 0.0], [0.0, 0.0, 32.994]], "sites_fractional": [["Al", 0.0121, 0.0129, 0.4295], ["Ga", 0.2215, 0.219, 0.4243], ["Al", 0.9749, 0.4575, 0.4311], ["Ga", 0.279, 0.7675, 0.4321], ["Al", 0.4728, 0.9856, 0.4397], ["Ga", 0.7588, 0.2623, 0.424], ["Al", 0.5171, 0.5285, 0.4297], ["Ga", 0.7266, 0.7269, 0.4203], ["As", 0.1209, 0.3703, 0.3853], ["As", 0.3763, 0.1166, 0.3891], ["As", 0.1256, 0.8679, 0.3903], ["As", 0.3762, 0.629, 0.3859], ["As", 0.6132, 0.3746, 0.3877], ["As", 0.8738, 0.1205, 0.3856], ["As", 0.6156, 0.8837, 0.3896], ["As", 0.8808, 0.6146, 0.3873], ["Al", 0.9971, 0.2465, 0.3426], ["Ga", 0.2476, 0.9946, 0.3449], ["Al", 0.0007, 0.7468, 0.345], ["Ga", 0.2493, 0.5004, 0.3441], ["Al", 0.4955, 0.246, 0.3445], ["Ga", 0.746, 0.9973, 0.344], ["Al", 0.5006, 0.7541, 0.3438], ["Ga", 0.7479, 0.4958, 0.3442], ["As", 0.1246, 0.125, 0.3009], ["As", 0.3754, 0.375, 0.3009], ["As", 0.1246, 0.625, 0.3009], ["As", 0.3754, 0.875, 0.3009], ["As", 0.6246, 0.125, 0.3009], ["As", 0.8754, 0.375, 0.3009], ["As", 0.6246, 0.625, 0.3009], ["As", 0.8754, 0.875, 0.3009], ["Al", 0.0, 0.0, 0.2579], ["Ga", 0.25, 0.25, 0.2579], ["Al", 0.0, 0.5, 0.2579], ["Ga", 0.25, 0.75, 0.2579], ["Al", 0.5, 0.0, 0.2579], ["Ga", 0.75, 0.25, 0.2579], ["Al", 0.5, 0.5, 0.2579], ["Ga", 0.75, 0.75, 0.2579], ["As", 0.1246, 0.375, 0.2149], ["As", 0.3754, 0.125, 0.2149], ["As", 0.1246, 0.875, 0.2149], ["As", 0.3754, 0.625, 0.2149], ["As", 0.6246, 0.375, 0.2149], ["As", 0.8754, 0.125, 0.2149], ["As", 0.6246, 0.875, 0.2149], ["As", 0.8754, 0.625, 0.2149], ["Al", 0.0, 0.25, 0.172], ["Ga", 0.25, 0.0, 0.172], ["Al", 0.0, 0.75, 0.172], ["Ga", 0.25, 0.5, 0.172], ["Al", 0.5, 0.25, 0.172], ["Ga", 0.75, 0.0, 0.172], ["Al", 0.5, 0.75, 0.172], ["Ga", 0.75, 0.5, 0.172], ["As", 0.1246, 0.125, 0.129], ["As", 0.3754, 0.375, 0.129], ["As", 0.1246, 0.625, 0.129], ["As", 0.3754, 0.875, 0.129], ["As", 0.6246, 0.125, 0.129], ["As", 0.8754, 0.375, 0.129], ["As", 0.6246, 0.625, 0.129], ["As", 0.8754, 0.875, 0.129], ["Al", 0.9994, 0.9977, 0.0852], ["Ga", 0.2509, 0.2509, 0.0879], ["Al", 0.9957, 0.5048, 0.0871], ["Ga", 0.2519, 0.7477, 0.0839], ["Al", 0.5024, 0.0006, 0.0861], ["Ga", 0.746, 0.2536, 0.0867], ["Al", 0.5002, 0.5031, 0.0838], ["Ga", 0.7522, 0.7497, 0.0837], ["As", 0.118, 0.3722, 0.0487], ["As", 0.388, 0.1414, 0.0456], ["As", 0.1224, 0.8745, 0.0397], ["As", 0.3771, 0.6251, 0.0379], ["As", 0.6304, 0.3804, 0.0414], ["As", 0.8694, 0.1254, 0.045], ["As", 0.6219, 0.8776, 0.0403], ["As", 0.8856, 0.6273, 0.0394], ["Al", 0.9732, 0.275, 0.0064], ["Ga", 0.2704, 0.0061, 0.0081], ["Al", 0.0427, 0.7132, 0.9911], ["Ga", 0.225, 0.4995, 0.0036], ["Al", 0.527, 0.2402, 0.9981], ["Ga", 0.7307, 0.0291, 0.998], ["Al", 0.4639, 0.7903, 0.9958], ["Ga", 0.7761, 0.4764, 0.996], ["Ti", 0.6724, 0.087, 0.512], ["Sr", 0.0631, 0.724, 0.882], ["O", 0.0695, 0.3536, 0.9102], ["O", 0.5644, 0.3185, 0.87], ["Sr", 0.0627, 0.6383, 0.542], ["O", 0.2792, 0.2373, 0.8981], ["Sr", 0.2288, 0.1805, 0.8299], ["O", 0.0544, 0.4634, 0.4775], ["O", 0.8883, 0.289, 0.7775], ["Ti", 0.8677, 0.0869, 0.5932], ["O", 0.8862, 0.3684, 0.9785], ["Sr", 0.3415, 0.3509, 0.639], ["O", 0.1521, 0.7862, 0.5855], ["O", 0.7352, 0.4194, 0.7264], ["O", 0.2072, 0.9796, 0.6351], ["O", 0.4527, 0.5545, 0.6238], ["Sr", 0.1187, 0.0443, 0.517], ["O", 0.1682, 0.6691, 0.6704], ["O", 0.1962, 0.9141, 0.7964], ["Sr", 0.3553, 0.7443, 0.6472], ["O", 0.9459, 0.5568, 0.849], ["Sr", 0.1113, 0.3603, 0.7461], ["O", 0.1425, 0.6098, 0.9763], ["O", 0.5733, 0.2933, 0.6331], ["O", 0.3137, 0.0169, 0.5449], ["Sr", 0.8825, 0.2836, 0.5142], ["Sr", 0.0211, 0.9921, 0.9534], ["Sr", 0.854, 0.978, 0.6951], ["O", 0.3666, 0.0286, 0.8425], ["Ti", 0.028, 0.2576, 0.6538], ["O", 0.5202, 0.2513, 0.7845], ["O", 0.3679, 0.9008, 0.9823], ["Ti", 0.4198, 0.2351, 0.7398], ["Ti", 0.0818, 0.8953, 0.6136], ["O", 0.5023, 0.6864, 0.7147], ["Sr", 0.7953, 0.9607, 0.8807], ["O", 0.684, 0.9189, 0.5162], ["Ti", 0.6129, 0.2148, 0.9182], ["O", 0.3804, 0.1694, 0.6055], ["O", 0.6167, 0.1785, 0.5538], ["O", 0.2351, 0.8639, 0.8812], ["Sr", 0.5321, 0.6814, 0.7997], ["O", 0.0169, 0.9453, 0.7418], ["O", 0.1829, 0.5436, 0.7707], ["O", 0.8075, 0.9668, 0.9549], ["O", 0.8537, 0.3774, 0.4477], ["O", 0.4816, 0.8995, 0.7776], ["Ti", 0.3312, 0.572, 0.5035], ["O", 0.4509, 0.9211, 0.6091], ["O", 0.9636, 0.8658, 0.8333], ["Ti", 0.3321, 0.0219, 0.599], ["Ti", 0.8112, 0.2855, 0.7274], ["Sr", 0.4199, 0.2174, 0.5268], ["O", 0.9626, 0.9524, 0.4754], ["Ti", 0.0397, 0.9533, 0.797], ["Ti", 0.5571, 0.7319, 0.8959], ["O", 0.4417, 0.0878, 0.7138], ["O", 0.1727, 0.2492, 0.6745], ["Ti", 0.4637, 0.9247, 0.726], ["Sr", 0.8414, 0.5607, 0.774], ["O", 0.3839, 0.8703, 0.4569], ["Sr", 0.7494, 0.5988, 0.5075], ["O", 0.9746, 0.829, 0.6513], ["Ti", 0.6471, 0.7478, 0.7113], ["O", 0.4283, 0.3524, 0.7053], ["O", 0.593, 0.0754, 0.894], ["O", 0.7119, 0.7564, 0.8887], ["O", 0.1098, 0.3578, 0.8192], ["Sr", 0.1999, 0.0493, 0.7089], ["O", 0.8988, 0.3322, 0.8627], ["O", 0.3128, 0.7044, 0.8111], ["O", 0.5196, 0.0567, 0.4849], ["O", 0.9829, 0.7793, 0.9485], ["O", 0.2364, 0.679, 0.4799], ["O", 0.7787, 0.1104, 0.8255], ["Ti", 0.9014, 0.2026, 0.8259], ["O", 0.2708, 0.2822, 0.4751], ["O", 0.6219, 0.1345, 0.9767], ["O", 0.9647, 0.1124, 0.6435], ["O", 0.0032, 0.9895, 0.578], ["O", 0.5343, 0.7553, 0.9507], ["O", 0.7289, 0.4585, 0.6121], ["O", 0.3244, 0.8704, 0.7078], ["Sr", 0.3845, 0.0121, 0.9175], ["O", 0.5573, 0.4156, 0.5552], ["Sr", 0.391, 0.4353, 0.9068], ["O", 0.0284, 0.2036, 0.963], ["O", 0.0856, 0.2531, 0.5308], ["Ti", 0.5216, 0.5654, 0.5748], ["O", 0.8175, 0.2541, 0.5907], ["O", 0.6524, 0.4849, 0.8098], ["O", 0.741, 0.1577, 0.7069], ["O", 0.1126, 0.1172, 0.4467], ["O", 0.1863, 0.5426, 0.8658], ["O", 0.7656, 0.9961, 0.6184], ["O", 0.4951, 0.2915, 0.949], ["Sr", 0.1797, 0.7398, 0.7446], ["Ti", 0.0471, 0.4363, 0.8599], ["Ti", 0.2634, 0.5531, 0.8164], ["O", 0.9481, 0.318, 0.6969], ["O", 0.6283, 0.6196, 0.4469], ["Ti", 0.3197, 0.8754, 0.8372], ["O", 0.7208, 0.6806, 0.6699], ["O", 0.5295, 0.5858, 0.8791], ["O", 0.3971, 0.4557, 0.8187], ["O", 0.2264, 0.0954, 0.9617], ["Ti", 0.0127, 0.67, 0.6677], ["O", 0.8051, 0.7693, 0.4675], ["O", 0.4776, 0.8271, 0.8597], ["Sr", 0.7632, 0.7539, 0.9632], ["O", 0.033, 0.1111, 0.8115], ["O", 0.8891, 0.7684, 0.5415], ["O", 0.8332, 0.0746, 0.5361], ["O", 0.0257, 0.3681, 0.6144], ["Ti", 0.5417, 0.3805, 0.8199], ["O", 0.7274, 0.5513, 0.9516], ["O", 0.9759, 0.641, 0.7182], ["Sr", 0.583, 0.084, 0.6505], ["Sr", 0.6025, 0.4865, 0.6766], ["Sr", 0.5639, 0.0614, 0.8203], ["Ti", 0.6567, 0.3191, 0.5902], ["Ti", 0.9242, 0.2614, 0.9179], ["O", 0.4111, 0.6493, 0.5432], ["O", 0.6347, 0.6705, 0.5659], ["O", 0.4326, 0.4924, 0.4727], ["Ti", 0.843, 0.8771, 0.505], ["O", 0.2395, 0.4701, 0.5349], ["O", 0.7129, 0.7231, 0.7601], ["O", 0.7227, 0.1879, 0.4733], ["O", 0.6129, 0.9092, 0.6991], ["O", 0.7588, 0.2732, 0.9201], ["Ti", 0.1582, 0.3622, 0.5027], ["O", 0.2713, 0.2149, 0.757], ["O", 0.9434, 0.5963, 0.6205], ["O", 0.2635, 0.3799, 0.9655], ["Sr", 0.4734, 0.8617, 0.5294], ["Ti", 0.1912, 0.2549, 0.9418], ["Sr", 0.7803, 0.7695, 0.6073], ["O", 0.895, 0.482, 0.5477], ["Ti", 0.89, 0.4543, 0.6006], ["Sr", 0.7416, 0.4973, 0.8836], ["O", 0.9451, 0.123, 0.8931]]}, "definitions": "The barrier for holes is the channel's valence edge less the insulator's, and that for electrons is the insulator's conduction edge less the channel's. By our own rule, the glass's valence edge passes over one filled level for every 20 anions, which in oxides usually puts it 0.2 to 0.7 eV under the highest, and with nitrogen can put it further. Its conduction edge passes over up to as many empty levels that are spread over fewer than ten atoms.", "run_times": ["r²SCAN and HSE06 on the channel's crystal in our DFT code (8 atoms): 41 s on 16 vCPUs (AMD EPYC).", "melt, quench and vibrations of the glass with PET-MAD, 6 runs (105 atoms): 3,037 to 3,179 s each on 4 vCPUs (AMD EPYC).", "r²SCAN relaxation of the glass in our DFT code, 6 runs (105 atoms): 158 to 1,038 s each on 16 vCPUs (AMD EPYC, Intel Xeon).", "levels of the glass in our DFT code, once with HSE06 and twice with dielectric-dependent PBE0, 6 runs (105 atoms): 430 to 1,844 s each on 16 vCPUs (AMD EPYC, Intel Xeon).", "melt and quench of the insulator on the channel with PET-MAD, 10 runs (230 atoms): 1,065 to 1,480 s each on 16 vCPUs (AMD EPYC).", "r²SCAN relaxation of the stack in our DFT code, 10 runs (230 atoms): 294 to 500 s each on 16 vCPUs (AMD EPYC, Intel Xeon)."]}